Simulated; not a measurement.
{"series": "On fluorinated wurtzite ZnO(10-10), with 11.9 F per nm², one Zn atom takes one dmae after another", "what_changes": "their number", "about": "These values are gathered from the members' own records, and the series may have further members that aren't given here. A pair of members is compared in the methods that have both. The methods disagree on it if two put it in opposite orders, each by more than any stated margin, and it's otherwise too close to tell if one is within that margin. Signs are counted likewise. A percentage is null where the mean size is within the margin. Agreement between methods doesn't show that they're right.", "quantities": [{"quantity": "the energy to take up the last ligand from its acid, in eV", "methods_and_checks": ["A model of a step in thermal atomic layer etching. Materials and reagents are varied systematically, so this pair needn't be a known or workable etch. Each value is the energy of its equation's right side less the left, so a large positive one is a very unfavourable step. What isn't in square brackets is a gas. Each gas is the one written molecule, though some would condense or form dimers, as those of Al and Ga do strongly. Plane-wave PAW DFT, with no zero-point terms. Learned potentials proposed the structures, r²SCAN+rVV10 converged them, and any other method is a single point on those. RPBE has no dispersion term, so can put a state that dispersion binds, as it does a large adsorbed molecule, far too high. This sort missed our check against the temperatures at which chlorosilanes and TiCl₄ begin to etch fluoride powders, which tests only an order. Over 17 cases, the energy of an atom's whole removal from one flat face in r²SCAN+rVV10 put 28 of 38 like pairs (74%) in the measured order, where the mark was 75% and chance gives 50%. Those cases rest on seven slabs, and no other ligand or sort of surface was tested. With two or more ligands on the atom, one search alone can miss a far lower form. "], "members": [{"member": "1", "note": "[surface] + Hdmae → [Zn with 1 dmae] + HF. With 1 dmae, 1 of the surface's own O has changed site. That state's energy includes this, on which the methods can differ much. With 1 dmae, the Zn atom has moved 4.4 Å from its site, and is already partly removed. dmae is 2-dimethylaminoethoxide. The whole face can rebuild to a lower form.", "r²SCAN+rVV10": -1.29, "HSE06-D3(BJ)": -1.03, "rev-vdW-DF2": -0.97, "ωB97M-V": -1.28}, {"member": "2", "note": "[Zn with 1 dmae] + Hdmae → [Zn with 2 dmae] + HF. With 1 dmae, 1 of the surface's own O has changed site. That state's energy includes this, on which the methods can differ much. With 1 dmae, the Zn atom has moved 4.4 Å from its site, and is already partly removed. With 2 dmae, 1 of the surface's own O has changed site. That state's energy includes this, on which the methods can differ much. With 2 dmae, the Zn atom has moved 4.5 Å from its site, and is already partly removed. dmae is 2-dimethylaminoethoxide. The whole face can rebuild to a lower form. Its own record lists a doubt.", "r²SCAN+rVV10": -0.34, "HSE06-D3(BJ)": -0.23, "rev-vdW-DF2": -0.1, "ωB97M-V": -0.34}]}, {"quantity": "the energy for the atom to leave with its ligands, in eV", "methods_and_checks": ["A model of a step in thermal atomic layer etching. Materials and reagents are varied systematically, so this pair needn't be a known or workable etch. Each value is the energy of its equation's right side less the left, so a large positive one is a very unfavourable step. What isn't in square brackets is a gas. Each gas is the one written molecule, though some would condense or form dimers, as those of Al and Ga do strongly. Plane-wave PAW DFT, with no zero-point terms. Learned potentials proposed the structures, r²SCAN+rVV10 converged them, and any other method is a single point on those. RPBE has no dispersion term, so can put a state that dispersion binds, as it does a large adsorbed molecule, far too high. This sort missed our check against the temperatures at which chlorosilanes and TiCl₄ begin to etch fluoride powders, which tests only an order. Over 17 cases, the energy of an atom's whole removal from one flat face in r²SCAN+rVV10 put 28 of 38 like pairs (74%) in the measured order, where the mark was 75% and chance gives 50%. Those cases rest on seven slabs, and no other ligand or sort of surface was tested. With two or more ligands on the atom, one search alone can miss a far lower form. "], "members": [{"member": "1", "note": "[Zn with 1 dmae] → [vacancy] + ZnF(dmae). With 1 dmae, 1 of the surface's own O has changed site. That state's energy includes this, on which the methods can differ much. With 1 dmae, the Zn atom has moved 4.4 Å from its site, and is already partly removed. Around the vacancy, 1 of the surface's own O has changed site. That state's energy includes this, on which the methods can differ much. The whole face can rebuild to a lower form.", "r²SCAN+rVV10": 3.69, "HSE06-D3(BJ)": 3.32, "rev-vdW-DF2": 2.93, "ωB97M-V": 3.66}, {"member": "2", "note": "[Zn with 2 dmae] → [vacancy] + Zn(dmae)₂. With 2 dmae, 1 of the surface's own O has changed site. That state's energy includes this, on which the methods can differ much. With 2 dmae, the Zn atom has moved 4.5 Å from its site, and is already partly removed. Around the vacancy, 1 of the surface's own O has changed site. That state's energy includes this, on which the methods can differ much. The whole face can rebuild to a lower form. Its own record lists a doubt.", "r²SCAN+rVV10": 3.95, "HSE06-D3(BJ)": 3.51, "rev-vdW-DF2": 3.03, "ωB97M-V": 3.94}]}, {"quantity": "the energy of the whole removal from this site, in eV", "methods_and_checks": ["A model of a step in thermal atomic layer etching. Materials and reagents are varied systematically, so this pair needn't be a known or workable etch. Each value is the energy of its equation's right side less the left, so a large positive one is a very unfavourable step. What isn't in square brackets is a gas. Each gas is the one written molecule, though some would condense or form dimers, as those of Al and Ga do strongly. Plane-wave PAW DFT, with no zero-point terms. Learned potentials proposed the structures, r²SCAN+rVV10 converged them, and any other method is a single point on those. RPBE has no dispersion term, so can put a state that dispersion binds, as it does a large adsorbed molecule, far too high. This sort missed our check against the temperatures at which chlorosilanes and TiCl₄ begin to etch fluoride powders, which tests only an order. Over 17 cases, the energy of an atom's whole removal from one flat face in r²SCAN+rVV10 put 28 of 38 like pairs (74%) in the measured order, where the mark was 75% and chance gives 50%. Those cases rest on seven slabs, and no other ligand or sort of surface was tested. With two or more ligands on the atom, one search alone can miss a far lower form. "], "members": [{"member": "1", "note": "[surface] + Hdmae → [vacancy] + ZnF(dmae) + HF. Around the vacancy, 1 of the surface's own O has changed site. That state's energy includes this, on which the methods can differ much. The whole face can rebuild to a lower form.", "r²SCAN+rVV10": 2.41, "HSE06-D3(BJ)": 2.29, "rev-vdW-DF2": 1.95, "RPBE": 1.37, "ωB97M-V": 2.38}, {"member": "2", "note": "[surface] + 2 Hdmae → [vacancy] + Zn(dmae)₂ + 2 HF. Around the vacancy, 1 of the surface's own O has changed site. That state's energy includes this, on which the methods can differ much. The whole face can rebuild to a lower form. Its own record lists a doubt.", "r²SCAN+rVV10": 2.32, "HSE06-D3(BJ)": 2.26, "rev-vdW-DF2": 1.96, "RPBE": 1.74, "ωB97M-V": 2.32}], "agreement": {"margin": 0.03, "all methods but RPBE": {"on_each_member's_sign": {"agree": 2, "disagree": 0}, "on_each_pair's_order": {"agree": 0, "disagree": 0, "too_close_to_tell": 1}}, "all methods": {"on_each_member's_sign": {"agree": 2, "disagree": 0}, "on_each_pair's_order": {"agree": 0, "disagree": 1}}, "HSE06-D3(BJ) against r²SCAN+rVV10": {"on_each_member's_sign": {"agree": 2, "disagree": 0}, "on_each_pair's_order": {"agree": 0, "disagree": 0, "too_close_to_tell": 1}, "mean_difference": -0.09, "mean_absolute_difference_as_percent_of_the_mean_size": 3.8, "mean_absolute_difference_in_changes_between_members_as_percent_of_their_mean_size": 66.7}, "rev-vdW-DF2 against r²SCAN+rVV10": {"on_each_member's_sign": {"agree": 2, "disagree": 0}, "on_each_pair's_order": {"agree": 0, "disagree": 0, "too_close_to_tell": 1}, "mean_difference": -0.41, "mean_absolute_difference_as_percent_of_the_mean_size": 17.3, "mean_absolute_difference_in_changes_between_members_as_percent_of_their_mean_size": 111.1}, "ωB97M-V against r²SCAN+rVV10": {"on_each_member's_sign": {"agree": 2, "disagree": 0}, "on_each_pair's_order": {"agree": 1, "disagree": 0}, "mean_difference": -0.015, "mean_absolute_difference_as_percent_of_the_mean_size": 0.6, "mean_absolute_difference_in_changes_between_members_as_percent_of_their_mean_size": 33.3}, "RPBE against r²SCAN+rVV10": {"on_each_member's_sign": {"agree": 2, "disagree": 0}, "on_each_pair's_order": {"agree": 0, "disagree": 1}, "mean_difference": -0.81, "mean_absolute_difference_as_percent_of_the_mean_size": 34.2, "mean_absolute_difference_in_changes_between_members_as_percent_of_their_mean_size": 511.1}}}]}